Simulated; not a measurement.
{"formula": "Ti5MoIn2", "space_group": "I4/mmm", "property": "relaxed structure and formation energy", "method": {"name": "r²SCAN", "program": "dft", "known_error": "On alloys and other crystals with few anions or none in our tests, it missed measured formation enthalpies by 0.05 eV per atom and volumes by 1.5% on average. Its competing phases and elements may have used any of our builds. Put on one zero, their energies agreed within 0.13 meV per atom in nine of ten, but about one magnetic run in fifty ended in another state."}, "notes": ["A learned potential took the relaxation's first steps, and DFT finished it. No distortion of lower symmetry was looked for, except any that an order of spins or orbitals brings, so the crystal may be unstable against one.", "The hull is built from a list of measured and predicted phases of these elements, in the same method. Most of those were relaxed by a learned potential and then loosely by DFT, which in a few left the potential's cell as it was.", "In our tests the cohesive energies of 22 transition metals missed by 0.4 eV per atom on average, and a compound carries its elements' errors in proportion.", "The states at the Fermi level are averaged over about 0.1 eV.", "A label such as Ti1 counts that element's sites, in the structure's order.", "The formation energy is relative to ω-Ti (lower in r²SCAN than its usual form), bcc Mo and tetragonal In.", "Our list of phases has no other structure of this formula, so none was compared.", "r²SCAN can give a metal moments that are too large, or that the real one lacks, and can choose the wrong order."], "values": {"formation_energy_eV_per_atom": -0.223, "energy_above_hull_meV_per_atom": 22, "cohesive_energy_eV_per_atom": 4.45, "band_gap_eV": 0.0, "states_at_fermi_level_per_eV_per_atom": 0.59, "unenhanced_sommerfeld_coefficient_mJ_per_K2_per_mol_of_atoms": 1.4, "density_g_per_cm3": 6.6, "volume_Å3_per_atom": 17.77, "magnetic_order": "antiferromagnetic", "kind_of_order_is_decided_in_this_method": true, "net_moment_μB_per_formula_unit": 0.0, "dimensions_of_bonding": 3, "is_polar": false, "nearest_neighbours_Å": {"Ti–Mo": 2.76, "Ti–Ti": 2.76, "Ti–In": 2.94}, "neighbours": {"Ti1": "8 Ti at 2.76 Å, 2 In at 3.23 Å and 4 Mo at 3.32 Å", "Ti2": "7 Ti (2 at 2.76, 1 at 2.90 and 4 at 3.32 Å), 2 Mo at 2.76 Å and 4 In (2 at 2.94 and 2 at 2.95 Å)", "Mo": "12 Ti (8 at 2.76 and 4 at 3.32 Å) and 2 In at 3.21 Å", "In": "9 Ti (4 at 2.94, 4 at 2.95 and 1 at 3.23 Å), 1 Mo at 3.21 Å and 4 In at 3.32 Å"}, "lowest_mixture_of_other_formulas": [{"formula": "Ti3In", "space_group": "I4/mmm", "share_of_atoms": 0.5, "formation_energy_eV_per_atom": -0.197, "structure_is_from": "the Materials Project"}, {"formula": "Ti2MoIn", "space_group": "P4/mmm", "share_of_atoms": 0.5, "formation_energy_eV_per_atom": -0.294, "structure_is_from": "OQMD"}], "energy_above_that_mixture_meV_per_atom": 22}, "structure": {"cell": {"a": 4.698, "c": 12.886}, "sites": [["Ti", "2a", 0, 0, 0], ["Ti", "8g", 0, 0.5, 0.1127], ["Mo", "2b", 0, 0, 0.5], ["In", "4e", 0, 0, 0.2506]], "relaxed_in": "r²SCAN", "before_relaxation": {"source": "a calculated one from the Alexandria database", "space_group": "I4/mmm", "cell": {"a": 4.7, "c": 12.932}, "sites": [["Ti", "2a", 0, 0, 0], ["Ti", "8g", 0, 0.5, 0.1106], ["Mo", "2b", 0, 0, 0.5], ["In", "4e", 0, 0, 0.2498]]}}, "run_times": {"relaxation_and_ground_state": ["The learned potential PET-MAD, first guess at the structure, which DFT may not use (8 atoms): 12 s on 4 vCPUs (AMD EPYC).", "r²SCAN single point, 7 runs: from 7 s (8 atoms, 243 k-points, light settings) to 40 s (8 atoms, 800 k-points, spin-polarised) on 4 vCPUs (AMD EPYC), summing to 2.0 min.", "r²SCAN single point, 4 runs (16 atoms, spin-polarised): from 13 s to 44 s (both of those: 128 k-points, light settings) on 16 vCPUs (AMD EPYC), summing to 1.7 min.", "r²SCAN relaxation, 2 runs (spin-polarised): 13 s (8 atoms, 256 k-points, 5 steps) and 26 s (16 atoms, 128 k-points, 4 steps) on 16 vCPUs (AMD EPYC).", "r²SCAN single point with band energies (16 atoms, 320 k-points, bands at 137 k-points, spin-polarised): 38 s on 16 vCPUs (AMD EPYC).", "Together these used 56 vCPU-minutes."]}}